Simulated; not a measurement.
{"formula": "NaMgGaF6", "space_group": "P-31c", "property": "Bader charges", "method": {"name": "r²SCAN, with Bader's analysis of the density", "program": "our DFT code", "known_error": "In our tests on over 100 crystals, our DFT code's and VASP's mean charges of an element differed by 0.01 e in the median, and by about 0.3 e at most, in perchlorates, where our DFT code's match a calculation with all the electrons."}, "notes": ["A Bader charge is not an oxidation state: in a salt it's usually smaller, and in an alloy it also counts how the atoms share the space.", "Our own script averages the atoms' charges, and gives any maximum of the density on a bond between two like atoms of a non-metal or metalloid to those atoms.", "The remaining notes are on the crystal's structure and ground state.", "The gap of a halide in r²SCAN is typically 25 to 35% too narrow, by our tests."], "values": {"mean_charges_e": {"Na": 0.92, "Mg": 1.79, "Ga": 2.19, "F": -0.82}, "mean_basin_volumes_Å3": {"Na": 8.4, "Mg": 4.5, "Ga": 6.5, "F": 15.2}}, "structure": {"cell": {"a": 5.147, "c": 9.639}, "sites": [["Na", "2b", 0, 0, 0], ["Mg", "2c", "1/3", "2/3", 0.25], ["Ga", "2d", "2/3", "1/3", 0.25], ["F", "12i", 0.0133, 0.3712, 0.6422]], "relaxed_in": "r²SCAN", "starting_structure": "a calculated one from the Alexandria database"}, "ground_state": {"method": "r²SCAN", "program": "our DFT code", "energy_above_hull_meV_per_atom": 4, "magnetic_order": "none"}, "run_times": {"this_property": ["Our DFT code, r²SCAN single point with Bader charges (18 atoms, 196 k-points): 21 s on 4 vCPUs (Intel Xeon)."]}}